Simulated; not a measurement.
{"subject": "A step of wet etching: the Y–O bond of YCl₂(H₂O)–OY(OH)₂(H₂O), attacked in water by HF, with 3 further water molecules", "context": "The cluster is a free molecule that stands for one site of Y₂O₃, with no lattice to hold it. A metal starts with at most four neighbours here, fewer than it has in many solids, and so may react far more easily than its film. Its levels include its uptake of water, which is taken to be fast, so they aren't like for like with a nonmetal's. It can take up only the case's own few waters, which it shares with any second metal, so it may still have too few. The etchant is met in dilute HF. Clusters and etchants are crossed systematically, so this needn't be a workable etch, and one step's rate isn't a film's etch rate.", "cluster_smiles": "[OH][Y]([OH])(<-[OH2])[O:2][Y:1](<-[OH2])([Cl])[Cl]", "etchant_smiles": "[FH:3]", "numbered_atoms": "1 is the centre, 2 leaves it, and 3 or an atom like it attacks. Protons on N, O, S and halogens are free to move, so the names are of the starting forms.", "total_charge": 0, "method": {"search": "A learned potential (OrbMol-v2), with a correction for the solvent that we fitted to DFT, searched at random for the complexes, intermediates and saddles, with protons passing directly or by way of the other molecules. It kept only paths on which the named etchant breaks the named bond, though a water may bind the centre too, and which leave the cluster's other bonds whole. So an attack by another of the molecules, on another bond or on a capping group may be faster. It also left out structures with a further bridge to a metal, which can be much lower. Most of that search ran on a quicker network that we taught to copy the potential, which then refined the lowest. A second search tried more of the waters on each metal, and other ways of sharing them and their protons, at the minima and saddles of the likelier paths, and a third did so again at those that then seemed to decide the barrier. DFT converged those that seemed clearly lower, and ωB97M-V chose among them. B3LYP-D4 binds each of a metal's ligands about 10 kJ/mol more weakly than ωB97M-V. That, and its liking for H₃O⁺, were then allowed for in choosing those forms, the paths and the side wells. All structures are closed shells, so no path by way of radicals, or of the solid's own electrons and holes, was searched.", "structures_and_vibrations": "B3LYP-D4 in PySCF, in a C-PCM continuum of water with SMD's radii (but at least 2 Å for metals), then converged the lowest candidates, followed each saddle downhill to both its ends by relaxations in short steps, and gave the vibrations, by differences of its forces. Its basis is def2-SVP on H to F, and def2-TZVP on heavier atoms without the main groups' f functions, with diffuse functions on N, chalcogens and halogens. Every structure, vibration and energy here is from DFT or beyond. ", "energies": "Final energies are single points by PySCF, in the def2-TZVPD basis with density fitting, in SMD's continuum of water at 25 °C, with SMD18's radii for Br and I and at least 2 Å for each metal. Elements past Kr have def2's scalar-relativistic core potentials, and there is no other relativity, no spin–orbit coupling and no counterpoise correction. The second continuum is C-PCM, with 1.2 times the van der Waals radii (1.32 Å for H, and at least 2.4 Å for metals) and no surface tensions. The values in a vacuum are on the same structures. There most ions with two or more negative charges don't bind their last electrons, which only the basis holds in. CCSD(T) is a composite estimate of its basis limit in a vacuum, with ωB97M-V's solvation energy added: Hartree–Fock in quadruple zeta, MP2's correlation extrapolated from triple and quadruple zeta (both by PySCF), and Psi4's DLPNO-CCSD(T) less its local MP2 in triple zeta, with its normal cut-offs, but for a tight one on pairs and looser ones on triples. The bases are jun-cc-pV(n+d)Z for H, B to F and Al to Cl, cc-pwCVnZ for the d block, and aug-cc-pwCVnZ less its highest diffuse shell for the heavier p block, with core potentials from Cu on. The d block's outer cores and the heavier p block's d shells are correlated, and other cores are frozen. On 14 small reactions of ours, the local approximation was 0.014 eV (0.6% of their mean size) from canonical CCSD(T) on average, and at most 0.04 eV (3%), and bound every complex a little too weakly.", "charges_and_bond_orders": "Charges, Wiberg's bond orders (both in intrinsic atomic orbitals) and frontier levels are ωB97M-V's in SMD. Atoms are numbered by their lines in that point's own structure, and angles are in degrees.", "free_energies": "A free energy adds to each method's energy the zero-point and thermal terms of a rigid rotor and harmonic oscillator, with Grimme's free-rotor entropy for soft modes, at 1 mol/L. Each state is the lowest arrangement that was found for it, with no symmetry number or entropy of conformers, so values are for one bond. Changes of conformer and of hydrogen bonds, the moves of protons away from an intermediate's centre or within the reactants' and products' complexes, and a metal's uptake of water are all taken to be fast.", "barriers_and_rates": "The barrier is the largest rise in free energy along the path, from the separate reactants, their complex, or any intermediate that is reached before that rise's top. B3LYP-D4, with estimated thermal terms, judges which minima off the path are so reached. But where such a minimum seemed deep enough to raise the barrier, and its way in lay within about 30 kJ/mol of that top, ωB97M-V at 25 °C settles it for all methods. Every method's barrier is along the path that is lowest by ωB97M-V, which needn't be its own lowest. Rates are Eyring's, with no tunnelling or recrossing. The continuum is that of pure water at 25 °C at every temperature, which is a rough stand-in for a hot or concentrated bath, and its own entropy is counted in the energy. Bringing molecules together costs a gas's entropy here, so a barrier from the separate reactants probably grows too fast with temperature, by roughly 15 kJ/mol in 100 K, and these rates give no reliable activation energy."}, "known_errors": "These calculations missed their check against measurements, in every method. On 31 measured rates of molecules in water, ωB97M-V's barriers are 13 kJ/mol (17%) off on average, which is over a hundredfold in rate. It orders 49 of 53 clearly different pairs of molecules' rates rightly, but its differences are about as far off as the measured ones are large. Against 19 etch rates of Si, Ge and their compounds, each taken as one site's barrier, it's 27 kJ/mol (30%) off, and orders only 16 of 21 clear pairs rightly, so it doesn't predict selectivities. Its 22 activation energies are 30 kJ/mol (51%) too low on average. No molecule tested an oxidation, fluoride's attack on Si, or any bond of Si or Ge but Si–O, and nothing tested HfO₂, ZrO₂, a low-k film or any III–V compound but AlN. For metals, ωB97M-V's barriers are 15 kJ/mol (29%) too low on average for eight exchanges on dissolved Al and Ga. Against nine etch rates of metals' oxides they are 44 (54%) too low, and order only 8 of 14 clear pairs rightly. In our own tests, three new searches in place of the one, with an earlier and less thorough way of following them up, moved 102 barriers by 4 kJ/mol (6%) on average, 13 of them by over 10, and by at most 26. Converging and vibrating the structures again in a triple-zeta basis on every atom moved 21 smaller cases' barriers by 1.2 kJ/mol (1.4%) on average, and by at most 4. The forces leave out the grid's response. Adding it, on a finer grid, moved 34 structures' free energies by 0.3 kJ/mol on average (0.4% of a typical barrier), and by at most 3.", "separate_reactants": {"about": "The zero of every level is the cluster alone at 1 mol/L, and the etchant together with its waters at 1 mol/L, each in the continuum. The cluster's form has OH(Y) and OH(Y)(Y) in place of the named form's O(Y)(Y) and OH₂(Y), since none was found that is clearly lower by ωB97M-V. Its metal has taken up no more water there, so the other levels include any that it then binds.", "cluster": {"centre": "Y6", "centre's_charge": 1.39, "centre's_neighbours": [{"atoms": "Y6–O5", "group": "OH(Y), which leaves", "length_ang": 2.193, "bond_order": 0.54, "charge": -0.82, "hydrogen_bonds_accepted": 0}, {"atoms": "Y6–O7", "group": "OH", "length_ang": 2.129, "bond_order": 0.68, "charge": -0.86, "hydrogen_bonds_accepted": 1, "angle_from_the_leaving_atom": 101}, {"atoms": "Y6–Cl8", "group": "Cl", "length_ang": 2.582, "bond_order": 0.76, "charge": -0.55, "hydrogen_bonds_accepted": 0, "angle_from_the_leaving_atom": 110}, {"atoms": "Y6–Cl9", "group": "Cl", "length_ang": 2.589, "bond_order": 0.76, "charge": -0.55, "hydrogen_bonds_accepted": 0, "angle_from_the_leaving_atom": 115}], "highest_filled_eV": -10.327, "lowest_empty_eV": 0.377}, "etchant_with_its_waters": {"molecules": "HF + 3 H₂O", "highest_filled_eV": -11.694}}, "mechanism": "binding first: the metal takes a new group, beside its waters or in place of one, and the bond breaks afterwards", "lowest_path_found": [{"point": "the reactants' complex", "molecules": "Y₂H₁₃O₈Cl₂⁺ + F⁻", "free_energy_at_25_C_kJ_per_mol": {"ωB97M-V": -116.6, "PBE0-D3(BJ)": -95.4, "r²SCAN-D4": -110.4, "LC-ωPBE-D3(BJ)": -109.5, "ωB97M-V in C-PCM": -157.0}, "energy_without_thermal_terms_by_ωB97M-V_kJ_per_mol": -193.4, "centre": "Y6", "centre's_charge": 1.31, "centre's_neighbours": [{"atoms": "Y6–O5", "group": "OH(Y), which leaves", "length_ang": 2.233, "bond_order": 0.48, "charge": -0.82, "hydrogen_bonds_accepted": 0}, {"atoms": "Y6–O7", "group": "OH", "length_ang": 2.161, "bond_order": 0.6, "charge": -0.86, "hydrogen_bonds_accepted": 2, "angle_from_the_leaving_atom": 95}, {"atoms": "Y6–Cl8", "group": "Cl", "length_ang": 2.657, "bond_order": 0.67, "charge": -0.59, "hydrogen_bonds_accepted": 0, "angle_from_the_leaving_atom": 159}, {"atoms": "Y6–Cl9", "group": "Cl", "length_ang": 2.633, "bond_order": 0.7, "charge": -0.58, "hydrogen_bonds_accepted": 0, "angle_from_the_leaving_atom": 93}, {"atoms": "Y6–O11", "group": "OH₂", "length_ang": 2.35, "bond_order": 0.34, "charge": -0.73, "hydrogen_bonds_accepted": 0, "angle_from_the_leaving_atom": 83}]}, {"point": "saddle 1", "what": "Between the two ends of its descents, Y6–F10 forms.", "unstable_mode_per_cm": "104i", "that_mode_mostly_changes": ["Y6–F10"], "free_energy_at_25_C_kJ_per_mol": {"ωB97M-V": -95.9, "PBE0-D3(BJ)": -70.8, "r²SCAN-D4": -90.1, "LC-ωPBE-D3(BJ)": -86.4, "ωB97M-V in C-PCM": -141.6}, "energy_without_thermal_terms_by_ωB97M-V_kJ_per_mol": -180.3, "centre": "Y6", "centre's_charge": 1.25, "centre's_neighbours": [{"atoms": "Y6–O5", "group": "OH(Y), which leaves", "length_ang": 2.239, "bond_order": 0.47, "charge": -0.82, "hydrogen_bonds_accepted": 0}, {"atoms": "Y6–O7", "group": "OH", "length_ang": 2.199, "bond_order": 0.56, "charge": -0.86, "hydrogen_bonds_accepted": 2, "angle_from_the_leaving_atom": 88}, {"atoms": "Y6–Cl8", "group": "Cl", "length_ang": 2.651, "bond_order": 0.66, "charge": -0.59, "hydrogen_bonds_accepted": 0, "angle_from_the_leaving_atom": 160}, {"atoms": "Y6–Cl9", "group": "Cl", "length_ang": 2.588, "bond_order": 0.78, "charge": -0.54, "hydrogen_bonds_accepted": 0, "angle_from_the_leaving_atom": 99}, {"atoms": "Y6–F10", "group": "F", "length_ang": 3.029, "bond_order": 0.1, "charge": -0.67, "hydrogen_bonds_accepted": 3, "angle_from_the_leaving_atom": 76}, {"atoms": "Y6–O11", "group": "OH₂", "length_ang": 2.403, "bond_order": 0.3, "charge": -0.74, "hydrogen_bonds_accepted": 0, "angle_from_the_leaving_atom": 84}]}, {"point": "intermediate 1", "what": "an intermediate with the bond whole, and a new group other than water on the metal", "molecules": "Y₂H₁₃O₈Cl₂F", "free_energy_at_25_C_kJ_per_mol": {"ωB97M-V": -159.5, "PBE0-D3(BJ)": -127.0, "r²SCAN-D4": -146.3, "LC-ωPBE-D3(BJ)": -148.8, "ωB97M-V in C-PCM": -226.0}, "energy_without_thermal_terms_by_ωB97M-V_kJ_per_mol": -215.3, "centre": "Y6", "centre's_charge": 1.22, "centre's_neighbours": [{"atoms": "Y6–O5", "group": "OH(Y), which leaves", "length_ang": 2.242, "bond_order": 0.47, "charge": -0.82, "hydrogen_bonds_accepted": 0}, {"atoms": "Y6–O7", "group": "OH₂", "length_ang": 2.349, "bond_order": 0.34, "charge": -0.74, "hydrogen_bonds_accepted": 0, "angle_from_the_leaving_atom": 83}, {"atoms": "Y6–Cl8", "group": "Cl", "length_ang": 2.652, "bond_order": 0.67, "charge": -0.6, "hydrogen_bonds_accepted": 0, "angle_from_the_leaving_atom": 93}, {"atoms": "Y6–Cl9", "group": "Cl", "length_ang": 2.666, "bond_order": 0.65, "charge": -0.6, "hydrogen_bonds_accepted": 0, "angle_from_the_leaving_atom": 165}, {"atoms": "Y6–F10", "group": "F", "length_ang": 2.143, "bond_order": 0.53, "charge": -0.6, "hydrogen_bonds_accepted": 1, "angle_from_the_leaving_atom": 95}, {"atoms": "Y6–O11", "group": "OH₂", "length_ang": 2.419, "bond_order": 0.29, "charge": -0.7, "hydrogen_bonds_accepted": 0, "angle_from_the_leaving_atom": 84}]}, {"point": "saddle 2", "what": "Between the two ends of its descents, Y6–O5 breaks.", "unstable_mode_per_cm": "89i", "that_mode_mostly_changes": ["O5–Y6"], "free_energy_at_25_C_kJ_per_mol": {"ωB97M-V": -104.8, "PBE0-D3(BJ)": -84.5, "r²SCAN-D4": -102.8, "LC-ωPBE-D3(BJ)": -99.0, "ωB97M-V in C-PCM": -165.1}, "energy_without_thermal_terms_by_ωB97M-V_kJ_per_mol": -160.2, "centre": "Y6", "centre's_charge": 1.32, "centre's_neighbours": [{"atoms": "Y6–O5", "group": "OH(Y), which leaves", "length_ang": 3.229, "bond_order": 0.08, "charge": -0.84, "hydrogen_bonds_accepted": 1}, {"atoms": "Y6–O7", "group": "OH₂", "length_ang": 2.318, "bond_order": 0.36, "charge": -0.75, "hydrogen_bonds_accepted": 0, "angle_from_the_leaving_atom": 82}, {"atoms": "Y6–Cl8", "group": "Cl", "length_ang": 2.633, "bond_order": 0.69, "charge": -0.58, "hydrogen_bonds_accepted": 0, "angle_from_the_leaving_atom": 87}, {"atoms": "Y6–Cl9", "group": "Cl", "length_ang": 2.591, "bond_order": 0.77, "charge": -0.54, "hydrogen_bonds_accepted": 0, "angle_from_the_leaving_atom": 166}, {"atoms": "Y6–F10", "group": "F", "length_ang": 2.113, "bond_order": 0.56, "charge": -0.6, "hydrogen_bonds_accepted": 1, "angle_from_the_leaving_atom": 80}, {"atoms": "Y6–O11", "group": "OH₂", "length_ang": 2.321, "bond_order": 0.35, "charge": -0.77, "hydrogen_bonds_accepted": 0, "angle_from_the_leaving_atom": 50}], "other_imaginary_modes_counted_as_real_per_cm": ["10i"]}, {"point": "the products' complex", "molecules": "YH₆O₃Cl₂F + YH₇O₅", "free_energy_at_25_C_kJ_per_mol": {"ωB97M-V": -119.5, "PBE0-D3(BJ)": -100.0, "r²SCAN-D4": -113.8, "LC-ωPBE-D3(BJ)": -114.8, "ωB97M-V in C-PCM": -178.7}, "energy_without_thermal_terms_by_ωB97M-V_kJ_per_mol": -173.3, "centre": "Y6", "centre's_charge": 1.24, "centre's_neighbours": [{"atoms": "Y6–O5", "group": "OH(Y), which leaves", "length_ang": 4.277, "bond_order": 0, "charge": -0.88, "hydrogen_bonds_accepted": 1}, {"atoms": "Y6–O7", "group": "OH₂", "length_ang": 2.313, "bond_order": 0.37, "charge": -0.73, "hydrogen_bonds_accepted": 0}, {"atoms": "Y6–Cl8", "group": "Cl", "length_ang": 2.643, "bond_order": 0.67, "charge": -0.59, "hydrogen_bonds_accepted": 0}, {"atoms": "Y6–Cl9", "group": "Cl", "length_ang": 2.637, "bond_order": 0.69, "charge": -0.58, "hydrogen_bonds_accepted": 0}, {"atoms": "Y6–F10", "group": "F", "length_ang": 2.128, "bond_order": 0.55, "charge": -0.59, "hydrogen_bonds_accepted": 1}, {"atoms": "Y6–O11", "group": "OH₂", "length_ang": 2.336, "bond_order": 0.35, "charge": -0.74, "hydrogen_bonds_accepted": 0}, {"atoms": "Y6–O12", "group": "OH₂", "length_ang": 2.413, "bond_order": 0.29, "charge": -0.71, "hydrogen_bonds_accepted": 0}]}], "barrier": {"at_25_C_kJ_per_mol": {"ωB97M-V": 54.7, "PBE0-D3(BJ)": 42.4, "r²SCAN-D4": 43.6, "LC-ωPBE-D3(BJ)": 49.8, "ωB97M-V in C-PCM": 60.9}, "range_over_the_methods_kJ_per_mol": 18.5, "that_range_as_percent_of_ωB97M-V's_barrier": 34, "by_ωB97M-V_it_runs": "from intermediate 1 to saddle 2", "its_parts_by_ωB97M-V_kJ_per_mol": {"energy_in_a_vacuum": 34.5, "the_continuum": 20.6, "zero_point_energy": -3.7, "thermal_enthalpy": -4.5, "minus_T_times_entropy": 7.8}, "the_same_rise_by_the_structures'_B3LYP-D4_kJ_per_mol": 46.1}, "rates": [{"celsius": 25, "barrier_by_ωB97M-V_kJ_per_mol": 54.7, "log10_of_the_rate_per_second_with_1_mol_per_L_of_etchant": {"ωB97M-V": 3.2, "PBE0-D3(BJ)": 5.4, "r²SCAN-D4": 5.2, "LC-ωPBE-D3(BJ)": 4.1, "ωB97M-V in C-PCM": 2.1}}, {"celsius": 80, "barrier_by_ωB97M-V_kJ_per_mol": 56.1, "log10_of_the_rate_per_second_with_1_mol_per_L_of_etchant": {"ωB97M-V": 4.6, "PBE0-D3(BJ)": 6.4, "r²SCAN-D4": 6.2, "LC-ωPBE-D3(BJ)": 5.3, "ωB97M-V in C-PCM": 3.7}}], "another_path": {"mechanism": "binding first: the metal takes a new group, beside its waters or in place of one, and the bond breaks afterwards", "points": ["the reactants' complex", "saddle 1", "intermediate 1", {"point": "saddle 3", "what": "Between the two ends of its descents, H25 moves from O13 to O5 and H26 moves from O12 to O13.", "unstable_mode_per_cm": "873i", "that_mode_mostly_changes": ["O13–H26", "O12–H26"], "free_energy_at_25_C_kJ_per_mol": {"ωB97M-V": -93.6, "PBE0-D3(BJ)": -82.4, "r²SCAN-D4": -99.7, "LC-ωPBE-D3(BJ)": -91.7, "ωB97M-V in C-PCM": -126.9}, "energy_without_thermal_terms_by_ωB97M-V_kJ_per_mol": -161.2, "centre": "Y6", "centre's_charge": 1.26, "centre's_neighbours": [{"atoms": "Y6–O5", "group": "OH₂(Y), which leaves", "length_ang": 2.47, "bond_order": 0.24, "charge": -0.68, "hydrogen_bonds_accepted": 0}, {"atoms": "Y6–O7", "group": "OH₂", "length_ang": 2.332, "bond_order": 0.35, "charge": -0.73, "hydrogen_bonds_accepted": 0, "angle_from_the_leaving_atom": 87}, {"atoms": "Y6–Cl8", "group": "Cl", "length_ang": 2.637, "bond_order": 0.68, "charge": -0.58, "hydrogen_bonds_accepted": 0, "angle_from_the_leaving_atom": 84}, {"atoms": "Y6–Cl9", "group": "Cl", "length_ang": 2.611, "bond_order": 0.75, "charge": -0.55, "hydrogen_bonds_accepted": 0, "angle_from_the_leaving_atom": 177}, {"atoms": "Y6–F10", "group": "F", "length_ang": 2.127, "bond_order": 0.55, "charge": -0.59, "hydrogen_bonds_accepted": 1, "angle_from_the_leaving_atom": 84}, {"atoms": "Y6–O11", "group": "OH₂", "length_ang": 2.384, "bond_order": 0.32, "charge": -0.74, "hydrogen_bonds_accepted": 0, "angle_from_the_leaving_atom": 80}], "other_changing_bonds": [{"atoms": "O5–H25", "length_ang": 1.034, "bond_order": 0.63}, {"atoms": "O12–H26", "length_ang": 1.21, "bond_order": 0.42}, {"atoms": "O13–H25", "length_ang": 1.53, "bond_order": 0.19}, {"atoms": "O13–H26", "length_ang": 1.212, "bond_order": 0.42}]}, {"point": "intermediate 2", "what": "an intermediate with the bond whole, and a new group other than water on the metal", "molecules": "Y₂H₁₃O₈Cl₂F", "free_energy_at_25_C_kJ_per_mol": {"ωB97M-V": -106.9, "PBE0-D3(BJ)": -80.4, "r²SCAN-D4": -99.2, "LC-ωPBE-D3(BJ)": -98.7, "ωB97M-V in C-PCM": -148.4}, "energy_without_thermal_terms_by_ωB97M-V_kJ_per_mol": -183.3, "centre": "Y6", "centre's_charge": 1.25, "centre's_neighbours": [{"atoms": "Y6–O5", "group": "OH₂(Y), which leaves", "length_ang": 2.568, "bond_order": 0.19, "charge": -0.65, "hydrogen_bonds_accepted": 0}, {"atoms": "Y6–O7", "group": "OH₂", "length_ang": 2.369, "bond_order": 0.32, "charge": -0.74, "hydrogen_bonds_accepted": 0, "angle_from_the_leaving_atom": 80}, {"atoms": "Y6–Cl8", "group": "Cl", "length_ang": 2.658, "bond_order": 0.65, "charge": -0.6, "hydrogen_bonds_accepted": 0, "angle_from_the_leaving_atom": 84}, {"atoms": "Y6–Cl9", "group": "Cl", "length_ang": 2.705, "bond_order": 0.59, "charge": -0.63, "hydrogen_bonds_accepted": 0, "angle_from_the_leaving_atom": 78}, {"atoms": "Y6–F10", "group": "F", "length_ang": 2.089, "bond_order": 0.66, "charge": -0.62, "hydrogen_bonds_accepted": 0, "angle_from_the_leaving_atom": 174}, {"atoms": "Y6–O11", "group": "OH", "length_ang": 2.233, "bond_order": 0.48, "charge": -0.86, "hydrogen_bonds_accepted": 2, "angle_from_the_leaving_atom": 86}]}, {"point": "saddle 4", "what": "Between the two ends of its descents, Y6–O5 breaks.", "unstable_mode_per_cm": "90i", "that_mode_mostly_changes": ["O5–Y6"], "free_energy_at_25_C_kJ_per_mol": {"ωB97M-V": -103.6, "PBE0-D3(BJ)": -84.0, "r²SCAN-D4": -98.8, "LC-ωPBE-D3(BJ)": -99.2, "ωB97M-V in C-PCM": -159.9}, "energy_without_thermal_terms_by_ωB97M-V_kJ_per_mol": -162.1, "centre": "Y6", "centre's_charge": 1.32, "centre's_neighbours": [{"atoms": "Y6–O5", "group": "OH₂(Y), which leaves", "length_ang": 3.114, "bond_order": 0.07, "charge": -0.69, "hydrogen_bonds_accepted": 0}, {"atoms": "Y6–O7", "group": "OH", "length_ang": 2.192, "bond_order": 0.56, "charge": -0.89, "hydrogen_bonds_accepted": 1, "angle_from_the_leaving_atom": 88}, {"atoms": "Y6–Cl8", "group": "Cl", "length_ang": 2.732, "bond_order": 0.54, "charge": -0.61, "hydrogen_bonds_accepted": 1, "angle_from_the_leaving_atom": 64}, {"atoms": "Y6–Cl9", "group": "Cl", "length_ang": 2.678, "bond_order": 0.6, "charge": -0.59, "hydrogen_bonds_accepted": 1, "angle_from_the_leaving_atom": 65}, {"atoms": "Y6–F10", "group": "F", "length_ang": 2.073, "bond_order": 0.68, "charge": -0.61, "hydrogen_bonds_accepted": 0, "angle_from_the_leaving_atom": 163}, {"atoms": "Y6–O11", "group": "OH₂", "length_ang": 2.328, "bond_order": 0.35, "charge": -0.76, "hydrogen_bonds_accepted": 0, "angle_from_the_leaving_atom": 85}]}, "the products' complex"], "barrier_at_25_C_kJ_per_mol": {"ωB97M-V": 65.9, "PBE0-D3(BJ)": 46.6, "r²SCAN-D4": 47.5, "LC-ωPBE-D3(BJ)": 57.0, "ωB97M-V in C-PCM": 99.1}}, "net_reaction": {"about": "That bond's reaction with the neutral reagent, between separate molecules in the continuum with no explicit water, each at 1 mol/L but for water, which is pure. The form of [OH][Y]([OH])(<-[OH2])[O][Y](<-[OH2])([Cl])[Cl] that is used has OH(Y) and OH(Y)(Y) in place of the named form's O(Y)(Y) and OH₂(Y), since none was found that is clearly lower by ωB97M-V. Against eight measured equilibria, ωB97M-V's net reactions are 28 kJ/mol (109%) too favourable for the four in which HF replaces a borate's OH, and 6 (47%) off on average for the rest. Against the NBS tables (Wagman et al., J. Phys. Chem. Ref. Data 11, Suppl. 2, 1982), ωB97M-V in SMD hydrates a lone HF 14 kJ/mol (43%) too weakly, and a water 4 kJ/mol (16%) too strongly, which by itself makes the side with HF too high.", "smiles": "F + [OH][Y]([OH])(<-[OH2])[O][Y](<-[OH2])([Cl])[Cl] >> [OH2]->[Y]([F])([Cl])[Cl] + [OH][Y]([OH])([OH])<-[OH2]", "free_energy_at_25_C_kJ_per_mol": {"ωB97M-V": -24.8, "PBE0-D3(BJ)": -18.1, "r²SCAN-D4": -23.4, "LC-ωPBE-D3(BJ)": -24.2, "CCSD(T)": -22.3, "ωB97M-V in C-PCM": -10.0}, "energy_without_thermal_terms_by_ωB97M-V_kJ_per_mol": -4.2}, "starts_in_the_search": 10633, "doubts": ["Some of these results are doubtful; see the notes after them."], "series": ["MCl₂(H₂O)–OM(OH)₂(H₂O), in which what changes is the element M", "YCl₂(H₂O)–OY(OH)₂(H₂O) with each etchant"], "structures_ang": {"the separate cluster": ["O -1.137 -1.425 -0.744", "Y -0.395 0.688 -1.357", "O -1.935 2.121 -1.059", "O 0.537 0.737 -3.258", "O 1.119 0.921 0.282", "Y 1.143 -0.282 2.115", "O -0.315 -1.766 1.666", "Cl 0.419 1.149 4.139", "Cl 3.425 -1.382 2.652", "H -0.900 -2.186 -1.298", "H -2.452 2.626 -1.700", "H 1.802 1.600 0.169", "H 0.339 1.222 -4.070", "H -0.853 -1.652 0.215", "H -0.796 -2.371 2.247"], "the reactants' complex": ["O 1.053 -1.752 2.841", "Y 0.803 -0.978 0.912", "O 2.712 -2.187 0.098", "O 2.018 1.052 0.938", "O -1.028 0.313 1.194", "Y -1.438 2.176 0.035", "O 0.542 2.309 -0.820", "Cl -2.796 3.977 -1.370", "Cl -1.361 3.680 2.195", "F -1.536 -1.432 -2.048", "O -2.660 0.705 -1.331", "O -0.598 -2.639 -0.024", "O 0.785 -0.343 -1.438", "H 1.219 -2.179 3.686", "H 3.417 -2.493 0.691", "H 2.089 1.523 1.783", "H 1.553 1.677 0.295", "H 0.881 3.034 -1.363", "H 3.146 -1.946 -0.736", "H 0.714 0.645 -1.446", "H -3.137 1.064 -2.094", "H -2.241 -0.171 -1.630", "H -1.275 -3.034 0.545", "H -1.075 -2.256 -0.829", "H -1.729 -0.059 1.748", "H -0.060 -0.687 -1.829"], "saddle 1": ["O 1.014 -1.874 2.857", "Y 0.889 -0.964 0.978", "O 2.713 -2.291 0.162", "O 2.139 1.024 1.229", "O -0.898 0.400 1.184", "Y -1.394 1.993 -0.310", "O 0.764 2.373 -0.492", "Cl -1.919 3.166 -2.629", "Cl -2.355 3.771 1.307", "F -1.426 -0.580 -1.907", "O -3.313 0.615 -0.747", "O -0.731 -2.305 -0.131", "O 1.130 -0.198 -1.352", "H 1.168 -2.355 3.675", "H 2.889 -2.398 -0.786", "H 2.164 1.418 2.115", "H 1.681 1.697 0.617", "H 1.133 3.142 -0.947", "H 2.987 -3.120 0.585", "H 1.172 0.787 -1.264", "H -2.798 -0.032 -1.312", "H -4.030 0.964 -1.299", "H -1.099 -1.738 -0.875", "H -0.448 -3.141 -0.533", "H -1.664 -0.004 1.619", "H 0.231 -0.352 -1.741"], "intermediate 1": ["O 0.218 -2.739 -1.803", "Y 0.834 -1.051 -0.696", "O 2.080 0.852 0.098", "O 1.224 0.183 -2.787", "O -1.085 0.131 -0.524", "Y -1.541 1.736 0.974", "O -0.673 0.165 2.489", "Cl -2.616 3.341 -0.843", "Cl -2.373 3.102 3.107", "F 0.386 2.664 0.854", "O -3.643 0.559 1.202", "O 3.152 -1.747 -1.004", "O 0.719 -1.678 1.423", "H 0.127 -3.467 -2.425", "H 1.497 1.607 0.386", "H 1.014 1.131 -2.788", "H 0.811 -0.172 -3.590", "H 2.762 1.234 -0.474", "H -0.100 -0.611 2.107", "H 0.411 -2.557 1.681", "H -0.247 0.459 3.307", "H -4.446 0.976 1.552", "H 3.817 -1.423 -0.375", "H -1.713 0.017 -1.252", "H -3.937 -0.013 0.475", "H 3.323 -2.698 -1.095"], "saddle 2": ["O 2.434 -2.234 -1.257", "Y 0.549 -1.374 0.026", "O 1.741 0.123 1.142", "O 0.653 0.076 -1.902", "O -1.361 -0.402 0.623", "Y -1.274 2.815 0.362", "O 0.922 2.481 1.025", "Cl -3.860 2.728 -0.127", "Cl -1.084 5.364 0.788", "F -0.729 2.274 -1.607", "O -1.629 1.467 2.217", "O 0.681 -3.063 1.294", "O -0.784 -2.674 -1.579", "H 2.506 -2.016 -2.200", "H 2.162 -0.072 1.990", "H 1.516 0.292 -2.284", "H 0.155 0.933 -1.834", "H 1.294 1.492 1.094", "H 1.611 3.009 0.592", "H -1.309 -2.187 -2.234", "H -1.387 -3.337 -1.206", "H -2.488 1.493 2.664", "H 0.835 -3.914 1.715", "H -2.206 -0.658 0.228", "H -1.578 0.565 1.667", "H 2.629 -3.183 -1.194"], "the products' complex": ["O 1.612 -3.055 -2.731", "Y 0.912 -1.814 -1.126", "O 2.231 -0.582 0.109", "O 0.663 0.040 -2.573", "O -1.123 -1.631 -0.349", "Y -0.656 2.530 0.522", "O 0.839 1.036 1.461", "Cl -2.733 3.900 -0.372", "Cl 0.743 4.634 1.275", "F 0.299 2.288 -1.363", "O -2.026 0.659 0.243", "O -1.581 2.508 2.751", "O 1.169 -3.732 0.315", "H 1.320 -3.928 -3.023", "H 3.124 -0.272 -0.094", "H 0.502 0.929 -2.149", "H 0.070 -0.019 -3.337", "H 1.444 0.382 0.921", "H 0.670 0.632 2.325", "H 1.984 -4.255 0.250", "H 1.005 -3.621 1.266", "H -2.888 0.763 -0.187", "H -2.323 1.905 2.918", "H -1.787 -2.331 -0.282", "H -1.680 -0.292 0.001", "H -1.792 3.325 3.230"], "saddle 3": ["O 2.323 -2.674 -2.115", "Y 1.174 -1.346 -0.981", "O 2.388 -0.622 0.657", "O 1.551 0.526 -2.394", "O -0.867 0.061 -0.808", "Y -0.689 2.217 0.384", "O 0.955 1.214 1.697", "Cl -2.752 2.898 -1.112", "Cl -0.591 4.451 1.733", "F 0.787 2.635 -1.089", "O -2.112 1.031 1.885", "O -0.176 -2.685 0.273", "O -2.127 -1.390 0.849", "H 2.723 -3.294 -2.732", "H 3.334 -0.429 0.616", "H 2.436 0.635 -2.776", "H 1.316 1.391 -1.959", "H 0.710 0.933 2.592", "H 1.579 0.486 1.316", "H -2.949 -1.828 0.587", "H -3.002 1.371 2.067", "H -2.221 0.072 1.602", "H 0.194 -3.207 0.999", "H -1.279 0.181 -1.681", "H -1.523 -0.506 -0.243", "H -1.184 -2.123 0.635"], "intermediate 2": ["O -0.736 -1.683 -2.843", "Y 0.173 -0.321 -1.535", "O -1.188 1.384 -1.326", "O 1.684 1.252 -0.449", "O -1.237 -1.103 0.382", "Y -0.640 0.086 2.579", "O -0.997 1.962 1.178", "Cl -0.435 -2.377 3.556", "Cl -3.342 0.052 2.697", "F -0.352 1.150 4.353", "O 1.465 0.026 1.837", "O 1.576 -1.657 -0.146", "O 1.662 0.252 -3.292", "H -1.046 -2.254 -3.552", "H -1.117 1.769 0.174", "H 1.352 2.162 -0.441", "H 1.683 0.942 0.513", "H -1.735 2.534 1.434", "H 1.414 0.117 -4.221", "H 2.186 1.069 -3.265", "H -2.111 1.306 -1.606", "H 2.198 0.042 2.469", "H 1.612 -1.149 0.731", "H 1.275 -2.554 0.063", "H -2.183 -0.940 0.217", "H -1.160 -2.068 0.493"], "saddle 4": ["O 2.180 -2.827 -0.413", "Y 0.745 -1.299 -0.386", "O 2.039 0.632 -0.410", "O 0.969 -1.082 -2.813", "O -1.070 0.177 -0.941", "Y -1.085 2.603 1.013", "O 1.106 2.565 0.941", "Cl -3.470 1.311 0.690", "Cl -1.104 3.251 -1.586", "F -1.600 4.360 1.985", "O -0.802 1.005 2.683", "O 0.365 -1.025 1.760", "O -1.074 -2.816 -0.769", "H 2.780 -3.557 -0.592", "H 2.370 0.976 -1.252", "H 1.271 -1.853 -3.320", "H 0.229 -0.711 -3.319", "H 1.682 1.444 0.133", "H 1.591 2.597 1.778", "H -1.045 -3.698 -0.363", "H -1.981 -2.495 -0.640", "H -1.602 0.706 3.141", "H 0.817 -1.542 2.440", "H -1.017 0.958 -1.529", "H -1.978 0.181 -0.573", "H -0.316 0.140 2.342"]}, "notes_on_the_results": {"doubts": ["Another path's highest level is nearly as low, and its barrier differs by over 10 kJ/mol. Which of the two is taken is uncertain."]}, "run_times": ["search by a learned potential (OrbMol-v2) plus a model of solvation (26 atoms): 515 s on 32 vCPUs (AMD EPYC).", "convergence of saddles, with the descents to their ends, by B3LYP-D4 in C-PCM water, in PySCF, 6 runs (26 atoms): 460 to 1,503 s each on 16 vCPUs (AMD EPYC).", "relaxation of the lowest candidates by B3LYP-D4 in C-PCM water, in PySCF, 7 runs (26 atoms): 213 to 798 s each on 16 vCPUs (AMD EPYC, Intel Xeon).", "search by a learned potential (OrbMol-v2) plus a model of solvation, 7 runs (11 to 26 atoms): 72 to 1,699 s each on 16 vCPUs (AMD EPYC, Intel Xeon).", "vibrations by B3LYP-D4 in C-PCM water, in PySCF, 9 runs (26 atoms): 724 to 1,414 s each on 32 vCPUs (AMD EPYC, Intel Xeon).", "def2-TZVPD single points in PySCF, in four functionals in SMD water, and in ωB97M-V also in C-PCM and a vacuum, 13 runs (26 atoms): 754 to 1,134 s each on 8 vCPUs (AMD EPYC, Intel Xeon).", "relaxation of the lowest candidates by B3LYP-D4 in C-PCM water, in PySCF, 2 runs (15 atoms): 602 to 642 s each on 8 vCPUs (AMD EPYC).", "vibrations by B3LYP-D4 in C-PCM water, in PySCF, 2 runs (15 atoms): 355 to 391 s each on 16 vCPUs (AMD EPYC, Intel Xeon).", "def2-TZVPD single points in PySCF, in four functionals in SMD water, and in ωB97M-V also in C-PCM and a vacuum, 7 runs (2 to 15 atoms): 11 to 503 s each on 4 vCPUs (AMD EPYC, Intel Xeon).", "relaxation of the lowest candidates by B3LYP-D4 in C-PCM water, in PySCF, 8 runs (2 to 11 atoms): 12 to 149 s each on 4 vCPUs (AMD EPYC, Intel Xeon).", "vibrations by B3LYP-D4 in C-PCM water, in PySCF, 5 runs (2 to 11 atoms): 7 to 194 s each on 4 vCPUs (AMD EPYC, Intel Xeon).", "search by a learned potential (OrbMol-v2) plus a model of solvation, 3 runs (2 to 10 atoms): 11 to 288 s each on 4 vCPUs (AMD EPYC, Intel Xeon)."]}